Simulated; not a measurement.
{"formula": "CsAuI2Cl", "space_group": "I4/mmm", "property": "spin–orbit splittings at the band edges", "method": {"name": "r²SCAN with spin–orbit coupling", "program": "dft", "known_error": "In our tests on 11 semiconductors with no atom heavier than tellurium, r²SCAN's split-off energies were typically 5% under the measured ones (in Carrier and Wei, arXiv:cond-mat/0403409), while its gaps are usually too narrow, and its spin splittings have had only one test against measurement (Sakano et al., arXiv:1205.3005)."}, "notes": ["The bands, and so the gap, were made self-consistent with spin–orbit coupling, with no atom moved.", "The crystal has an inversion, which with time reversal keeps every level twofold, so no band's spins are split.", "Coordinates of k are in the reciprocal axes of the conventional cell."], "caution": "The crystal's structure or ground state is in some doubt; see the notes after the results.", "values": {"r²SCAN_gap_without_the_coupling_eV": 0.56, "r²SCAN_gap_with_the_coupling_eV": 0.49, "valence_top_at": "near k = (0.44, 0, 0)", "conduction_bottom_at": "near k = (0.5, 0, 0)", "valence_spin_splitting_meV": 0, "valence_spin_splitting_coefficient_α_eV_Å": 0, "conduction_spin_splitting_meV": 0, "conduction_spin_splitting_coefficient_α_eV_Å": 0}, "structure": {"cell": {"a": 8.15, "c": 11.101}, "sites": [["Cs", "4d", 0, 0.5, 0.25], ["Au", "2a", 0, 0, 0], ["Au", "2b", 0, 0, 0.5], ["I", "8h", 0.2323, 0.2323, 0], ["Cl", "4e", 0, 0, 0.291]], "relaxed_in": "r²SCAN+rVV10", "starting_structure": "a calculated one, made by putting other elements into a structure from the Materials Project or the Crystallography Open Database and relaxing it with the learned potential PET-OMat"}, "ground_state": {"method": "r²SCAN+rVV10", "program": "dft", "energy_above_hull_meV_per_atom": 5, "magnetic_order": "none"}, "notes_on_the_results": {"notes": ["Without the coupling, neither edge is a threefold level that lies clear of the other bands, so no split-off energy is given.", "The remaining notes are on the crystal's structure and ground state.", "In our tests on compounds of Rh, Ir, Pd, Pt or Au with oxygen or a halogen, so narrow a gap in r²SCAN+rVV10 was typically 45 to 65% narrower than HSE06's, which may itself be too wide."]}, "run_times": {"this_property": ["r²SCAN single point, 2 runs (10 atoms): 9 s (3×3×3 k-mesh) and 16 s (5×5×5 k-mesh) on 4 vCPUs (Intel Xeon).", "r²SCAN single point with band energies (10 atoms, 75 k-points, bands at 60 k-points): 12 s on 16 vCPUs (Intel Xeon).", "r²SCAN single point with band energies, 3 runs (10 atoms, 75 k-points): from 22 s (bands at 23 k-points) to 32 s (bands at 22 k-points) on 4 vCPUs (Intel Xeon), summing to 80 s.", "r²SCAN+SOC single point with band energies (10 atoms, 75 k-points, with a search for the band edges over many further k-points): 60 s on 16 vCPUs (AMD EPYC).", "Together these used 26 vCPU-minutes."]}}